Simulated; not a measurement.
{"fragment": "chd", "formula": "C6H8", "covered_by": "CH2CHCHCH2*, 2 in the cell, or 1.8 a nm²", "abbreviations": {"chd": "1,3-cyclohexadiene, C6H8"}, "face": "Mo(110)", "about": "Part of a network of reactions for the thermal atomic layer deposition of Mo on itself. The slab was cut from the crystal at rev-vdW-DF2's lattice (a = 3.149 Å), and is 6.7 Å thick, with its lowest 50% of atoms held. In rev-vdW-DF2's tests of this slab with Cl, CO and an adatom, a finer k-mesh than the energies' moved an energy of adsorption by up to 0.03 eV (1.5%), a wider cell (where the site was the same) by 0.02 eV (0.8%), and more held layers by 0.02 eV (0.9%), where the percentages are of those energies' mean size. ", "method": "Plane-wave PAW DFT in our DFT code. rev-vdW-DF2 made the structures and vibrations, from starts that learned potentials proposed, and r²SCAN+rVV10, optB88-vdW and RPBE are single points on those structures. optB88-vdW is close kin to rev-vdW-DF2, so their agreement shows little. RPBE has no dispersion, so it binds large fragments too weakly, to the slab and to each other. A star marks what is adsorbed. Energies are electronic, with no zero-point energy unless they say so. PET-MAD ran with D3 dispersion. The slab is Mo64, with its lowest 32 atoms held, in a cell of 1.12 nm² by 25 Å, with a dipole correction. Its k-mesh is 2×2 shifted for structures and 3×3 for energies, which are extrapolated from a Gaussian smearing of 0.2 eV. Each energy had a search for lower electronic states. rev-vdW-DF2's also tested for a magnet, and the other methods have spin only where it found one. In a bond or a structure the slab's atoms are marked (s) and the layer's (l), and z is from the slab's highest atom under the layer alone. Atoms count as bonded within 1.22 times the sum of their covalent radii plus 0.1 Å, and hollows of different stacking aren't told apart. Wavenumbers are with the slab held still, so by the reduced mass the stretch of a bond to one of its atoms is too low, by up to about half where that atom is much the lighter. The layer is held still too, so the stretch of a heavy atom's bond to one of its light atoms can be several times too low. The layer's copies are spectators, and whatever the equation names is added to them. Every structure has that same count, which stay whole on the slab but are arranged anew, and its energy is taken against the layer alone, as its own search arranged it, which needn't be the lowest way. What is added can squeeze the spectators into the rest of a small cell, which can cost more than on a wide face at this coverage. Only a metal atom that is added, bare or in a complex, may bond to spectators, and not if one of its ligands is their like. Any other bond to one counts as another species, and so as another step. Whether such a layer would form, or last at a process's temperature, isn't tested here.", "the_layer_alone_in_rev-vdW-DF2": {"copies_by_their_bonds": {"C to 2 Mo (×4); H to 1 Mo": 1, "C to 1 Mo; C to 2 Mo (×2); C to 3 Mo; H to 1 Mo (×2)": 1}}, "known_errors": ["Against 9 binding energies of H, O and small molecules on Ru, Rh and Ir, derived from measurements, the mean absolute error was 0.33 eV (29% of the mean size) in rev-vdW-DF2, 0.49 (43%) in r²SCAN+rVV10, 0.33 (29%) in optB88-vdW and 0.29 (25%) in RPBE. In rev-vdW-DF2, all of them were too strong. RPBE's error is mostly that of NH₃ and two alkanes, which it binds too weakly or not at all. In rev-vdW-DF2, 7 differences between them of over 0.2 eV (0.61 on average) were 25% off, and 100% had the right sign. So rev-vdW-DF2 missed our pass mark (0.2 eV and 25%, with differences under 50% off and 85% right in sign). Trends between faces are barely tested. No measured case had a halogen, a precursor or a large ligand, or was on Mo or a compound.", "That check is of clean faces. Among spectators only two values were checked, water's binding among O on Ru and CO's barrier to burning among O on Rh (with 0.44 of a layer, against the measured 0.5), and the mean absolute error was 0.18 eV (20% of the mean size) in rev-vdW-DF2, 0.33 (37%) in r²SCAN+rVV10, 0.18 (21%) in optB88-vdW and 0.27 (30%) in RPBE. These are too few for a pass.", "A lower arrangement may exist. A fragment that is no step's reactant has seldom had such a start.", "Of 161 random states and tops on covered faces, a search twice as long from another seed found one lower by over 0.1 eV for 29 (18%), by 1.12 eV at most, and only a higher one for 25. It found one for 1 of the 2 that had none.", "In 14 random cases with no spin in the narrower cells, VASP's r²SCAN+rVV10 gave the saddles' heights over their two ends within 0.008 eV of this program's on average (1.0% of their mean size), and 0.04 eV at worst."], "search": "The learned potential PET-MAD relaxed 72 starts, and then 32 changes to the lowest. Some were set aside, as it broke up (3 starts). Another learned potential relaxed the lowest again. DFT relaxed 5 of the proposed structures.", "reaction": "chd(g) → chd*", "its_energy_eV": {"covered": {"rev-vdW-DF2": -2.4, "r²SCAN+rVV10": -2.7, "optB88-vdW": -2.29, "RPBE": -0.6, "range": "2.10 eV, 105% of their mean size (0.41 eV without RPBE)", "signs": "agree"}, "clean": {"rev-vdW-DF2": -2.67, "r²SCAN+rVV10": -3.04, "optB88-vdW": -2.45, "RPBE": -1.0}}, "rise_from_the_clean_face_eV": {"rev-vdW-DF2": 0.27, "r²SCAN+rVV10": 0.34, "optB88-vdW": 0.16, "RPBE": 0.4, "range": "0.24 eV, 82% of their mean size (0.18 eV without RPBE)", "signs": "agree"}, "in_rev-vdW-DF2": {"bonded": "C to 1 Mo (×3); C to 3 Mo; H to 1 Mo; C to 2 Mo", "bonded_on_the_clean_face": "C to 2 Mo (×2); C to 1 Mo (×2); H to 1 Mo (×2); C to 3 Mo", "bonds_to_the_slab_Å": {"C1–Mo(s)": [2.15], "C3–Mo(s)": [2.48, 2.53, 2.6], "C5–Mo(s)": [2.22], "C10–Mo(s)": [2.52], "H11–Mo(s)": [1.95], "C13–Mo(s)": [2.37, 2.55]}, "own_bonds_Å": {"C1–C3": 1.47, "C3–C5": 1.48, "C5–C7": 1.52, "C7–C10": 1.53, "C10–H11": 1.17, "C1–C13": 1.47, "C10–C13": 1.53}, "bader_charge_e": -1.09, "bader_charges_e": {"C1": -0.21, "C3": -0.29, "C5": -0.23, "C7": 0.07, "C10": -0.04, "C13": -0.29}, "work_function_eV": {"the_layer_alone": 3.86, "with_it": 3.54}, "wavenumbers_cm-1": "97 121 147 227 246 290 378 417 487 513 572 662 678 743 800 810 843 891 921 973 989 1023 1056 1101 1124 1169 1202 1217 1276 1282 1285 1312 1416 1595 2146 2736 2818 2851 2914 2948 2968 3045", "to_the_nearest_spectators_Å": ["H8–H(l) 2.25", "H6–H(l) 2.29"], "structure_Å": "C1 0.00 0.00 2.06; H2 -0.86 -0.33 2.64; C3 0.25 1.43 1.84; H4 -0.62 2.09 2.08; C5 1.59 1.96 2.19; H6 1.56 2.99 2.60; C7 2.41 1.02 3.06; H8 3.42 1.42 3.22; H9 1.93 0.93 4.06; C10 2.49 -0.38 2.45; H11 3.44 -0.39 1.76; H12 2.85 -1.11 3.20; C13 1.16 -0.88 1.89; H14 0.96 -1.93 2.18; Mo(s) -0.02 -0.29 -0.08; Mo(s) -0.94 2.30 -0.15; Mo(s) 1.78 2.27 0.01; Mo(s) 2.72 -0.35 -0.06; H(l) 4.89 2.48 1.89; H(l) 0.66 4.98 1.92"}, "run_times": ["a search for a fragment's layers with the learned potential PET-MAD (114 atoms): 840 s on 16 vCPUs (AMD EPYC).", "anneals by molecular dynamics, and relaxations with a learned potential, and not DFT (84 atoms): 120 s on one shared H100.", "relaxations with a learned potential, and not DFT, 2 runs (84 to 98 atoms): 2 s each on one shared H100.", "rev-vdW-DF2 relaxation of a slab in our DFT code, 10 runs (84 to 98 atoms): 75 to 186 s each on 16 vCPUs (AMD EPYC, Intel Xeon).", "rev-vdW-DF2 single point on a slab in our DFT code, with a search for lower electronic states, 3 runs (84 to 98 atoms): 36 to 444 s each on 16 vCPUs (AMD EPYC, Intel Xeon).", "a search for a fragment's poses with the learned potential PET-MAD (78 atoms): 209 s on 16 vCPUs (AMD EPYC).", "a search for a fragment's poses among spectators with the learned potential PET-MAD (98 atoms): 647 s on 16 vCPUs (Intel Xeon).", "r²SCAN+rVV10 single point on a slab in our DFT code, with a search for lower electronic states, 2 runs (84 to 98 atoms): 191 to 217 s each on 16 vCPUs (AMD EPYC).", "optB88-vdW single point on a slab in our DFT code, with a search for lower electronic states, 2 runs (84 to 98 atoms): 54 to 94 s each on 16 vCPUs (AMD EPYC).", "RPBE single point on a slab in our DFT code, with a search for lower electronic states, 2 runs (84 to 98 atoms): 45 to 46 s each on 16 vCPUs (AMD EPYC).", "rev-vdW-DF2 force constants of an adsorbate by finite differences in our DFT code, 3 runs (98 atoms): 540 to 1,193 s each on 16 vCPUs (AMD EPYC, Intel Xeon)."]}